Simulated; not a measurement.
{"formula": "AgCuCrF6", "space_group": "C2/c", "property": "altermagnetism and spin splitting", "method": {"name": "r²SCAN+U (U = 3 eV on Cu and 1 eV on Cr)", "program": "dft", "known_error": "Its classing of a given order agreed with a second analysis for all 137 antiferromagnets in our tests, so it is as sure as the calculated order and structure."}, "notes": ["The remaining notes are on the crystal's structure and ground state.", "In our tests on five chlorides and bromides, the gap in r²SCAN with a U was up to 1.5 eV too narrow. We have tested no fluoride, whose gap may be several eV too narrow.", "r²SCAN+U can choose the wrong magnetic order, or give one to a crystal that really has none.", "Where Cu is beyond divalent, the gap and the moments can be false: r²SCAN with a U gave both to LaCuO₃, whose films are paramagnetic metals (Wang et al., arXiv:2504.07369, 2025).", "With a U, an order of the d orbitals can distort a crystal far more than it really does."], "structure": {"cell": {"a": 5.166, "b": 9.226, "c": 10.294, "beta": 90.63}, "sites": [["Ag", "4a", 0, 0, 0], ["Cu", "4e", 0, 0.3299, 0.25], ["Cr", "4e", 0, 0.6645, 0.25], ["F", "8f", 0.1407, 0.4881, 0.6494], ["F", "8f", 0.185, 0.1868, 0.6528], ["F", "8f", 0.2, 0.1777, 0.1407]], "relaxed_in": "r²SCAN+U (U = 3 eV on Cu and 1 eV on Cr)", "starting_structure": "a calculated one from the Alexandria database"}, "values": {"is_altermagnet": false, "largest_spin_moment_within_a_sphere_μB": 2.4}, "ground_state": {"method": "r²SCAN+U", "program": "dft", "energy_above_hull_meV_per_atom": 32, "magnetic_order": "antiferromagnetic"}, "notes_on_the_results": {"notes": ["In the calculated order, spins are parallel out to 3.00 Å, and opposed in all of the Cr–Cu pairs at 3.09 Å. The real crystal's pattern can be another.", "It isn't an altermagnet, since a translation takes one spin's atoms to the other's, which makes the two spins' bands the same at every k-point. None of the orders that were searched is one.", "The remaining notes are on the crystal's structure and ground state.", "The crystal's relaxation began in space group P-31c with 18 atoms in the primitive cell, and didn't keep that symmetry."]}}